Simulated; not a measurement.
{"formula": "Y4Pt3Sn", "space_group": "Pmm2", "property": "Mössbauer parameters", "of": {"nucleus": "119Sn"}, "method": {"name": "r²SCAN", "program": "dft", "known_error": "In our tests its isomer shifts missed 27 measured ones by 0.12 mm/s on average, and its splittings were typically a quarter off, and too large for tin(II)."}, "notes": ["The parameters are for atoms at rest. Velocities are for the γ ray of 23.87 keV. The splitting has the sign of eQVzz, for the excited level's tabulated quadrupole moment Q of −132 mb (Stone, IAEA, INDC(NDS)-0833, 2021).", "The isomer shift is against CaSnO₃ or SnO₂, from the density at the nucleus by a straight line that is fitted to the measured shifts of 27 sites. How well it ranks similar crystals hasn't been tested.", "Spin–orbit coupling is left out, which can move the gradients at and beside Pt and Sn. In our tests it moved some heavy elements' by next to nothing, and Bi's in Bi₂Se₃ by over half."], "values": {"sites": {"Sn": {"isomer_shift_mm_per_s": 1.84, "quadrupole_splitting_mm_per_s": -0.3, "Vzz_1e21_V_per_m2": 3.35, "asymmetry": 0.68, "Vzz_axis": "along a"}}}, "structure": {"cell": {"a": 3.89, "b": 4.472, "c": 10.779}, "sites": [["Y", "1a", 0, 0, 0], ["Y", "1b", 0, 0.5, 0.3008], ["Y", "1c", 0.5, 0, 0.5095], ["Y", "1d", 0.5, 0.5, 0.7724], ["Pt", "1a", 0, 0, 0.7323], ["Pt", "1b", 0, 0.5, 0.5642], ["Pt", "1c", 0.5, 0, 0.2375], ["Sn", "1d", 0.5, 0.5, 0.0685]], "relaxed_in": "r²SCAN", "starting_structure": "a guess, made by putting other elements into a known structure and scaling its cell"}, "ground_state": {"method": "r²SCAN", "program": "dft", "energy_above_hull_meV_per_atom": 49, "magnetic_order": "none"}, "notes_on_the_results": {"notes": ["By Löwdin's projections, Sn's valence shell holds 1.36 s and 3.27 p electrons, of which the p orbital along the axis of Vzz holds 1.03 electrons, and the two across it 1.12 each on average. These counts move charge from anions to cations, so they compare only between sites with like neighbours, and to about 0.03 electron. In our tests an imbalance of under 0.2 electron followed the gradient poorly. In a few test crystals an s electron was worth about +3.6 mm/s of shift, and a p electron −0.4."]}, "run_times": {"this_property": ["r²SCAN single point with electric field gradients, 2 runs (8 atoms): 22 s (960 k-points) and 32 s (2,184 k-points) on 16 vCPUs (AMD EPYC).", "r²SCAN single point (8 atoms, 480 k-points): 59 s on 4 vCPUs (AMD EPYC).", "Together these used 18 vCPU-minutes."]}}